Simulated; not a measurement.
{"formula": "Ru2TaIn", "space_group": "Fm-3m", "property": "relaxed structure and formation energy", "method": {"name": "r²SCAN", "program": "dft", "known_error": "On alloys and other crystals with few anions or none in our tests, it missed measured formation enthalpies by 0.05 eV per atom and volumes by 1.5% on average. Its competing phases and elements may have used any of our builds. Put on one zero, their energies agreed within 0.13 meV per atom in nine of ten, but about one magnetic run in fifty ended in another state."}, "notes": ["A learned potential took the relaxation's first steps, and DFT finished it. No distortion of lower symmetry was looked for, except any that an order of spins or orbitals brings, so the crystal may be unstable against one.", "The values with spin–orbit coupling rest on a further run, with no atom moved. All the others leave it out.", "The hull is built from a list of measured and predicted phases of these elements, in the same method. Most of those were relaxed by a learned potential and then loosely by DFT, which in a few left the potential's cell as it was.", "In our tests the cohesive energies of 22 transition metals missed by 0.4 eV per atom on average, and a compound carries its elements' errors in proportion.", "The formation energy is relative to hcp Ru, bcc Ta and tetragonal In.", "The relaxed crystal is itself among the listed phases, one from the Materials Project."], "caution": "Some of these results are doubtful; see the notes after them.", "values": {"formation_energy_eV_per_atom": -0.432, "energy_above_hull_meV_per_atom": 0, "cohesive_energy_eV_per_atom": 6.17, "band_gap_eV": 0.0, "states_at_fermi_level_per_eV_per_atom": 0.04, "unenhanced_sommerfeld_coefficient_mJ_per_K2_per_mol_of_atoms": 0.1, "density_g_per_cm3": 13.04, "volume_Å3_per_atom": 15.85, "magnetic_order": "none", "formation_energy_with_spin_orbit_eV_per_atom": -0.436, "band_gap_with_spin_orbit_eV": 0.0, "states_at_fermi_level_with_spin_orbit_per_eV_per_atom": 0.04, "dimensions_of_bonding": 3, "is_polar": false, "nearest_neighbours_Å": {"Ru–In": 2.74, "Ru–Ta": 2.74}, "neighbours": {"Ru": "4 Ta at 2.74 Å, 4 In at 2.74 Å and 6 Ru at 3.16 Å", "Ta": "8 Ru at 2.74 Å and 6 In at 3.16 Å", "In": "8 Ru at 2.74 Å and 6 Ta at 3.16 Å"}, "lowest_mixture_of_other_formulas": [{"formula": "Ta3Ru5", "space_group": "Pbam", "share_of_atoms": 0.667, "formation_energy_eV_per_atom": -0.401, "structure_is_by_analogy": true}, {"formula": "RuIn3", "space_group": "P4_2/mnm", "share_of_atoms": 0.333, "formation_energy_eV_per_atom": -0.243, "structure_is_from": "the Materials Project"}], "energy_above_that_mixture_meV_per_atom": -83}, "structure": {"cell": {"a": 6.329}, "sites": [["Ru", "8c", 0.25, 0.25, 0.25], ["Ta", "4a", 0, 0, 0], ["In", "4b", 0.5, 0.5, 0.5]], "relaxed_in": "r²SCAN", "before_relaxation": {"source": "a calculated one from the Open Quantum Materials Database", "space_group": "Fm-3m", "cell": {"a": 6.376}, "sites": [["Ru", "8c", 0.25, 0.25, 0.25], ["Ta", "4a", 0, 0, 0], ["In", "4b", 0.5, 0.5, 0.5]]}}, "notes_on_the_results": {"notes": ["The states at the Fermi level are averaged over about 0.1 eV. Its bands overlap so little that this average may be what gives it most of them, so they and the Sommerfeld coefficient are only rough.", "Another structure of this formula, one from OQMD in space group P4/mmm, lies 16 meV per atom above the crystal.", "No lower state came from starting with parallel spins.", "It has no gap, as the valence and conduction bands overlap, by at least 0.11 eV.", "With spin–orbit coupling it has no gap, as the valence and conduction bands overlap by at least 0.08 eV. Without it there is none, as they overlap by at least 0.11 eV. The two overlaps come from different k-points, so a change in them needn't all be the coupling's.", "Its bands, in r²SCAN, touch or overlap only slightly, and that functional can close a real gap."]}, "run_times": {"relaxation_and_ground_state": ["The learned potential PET-MAD, first guess at the structure, which DFT may not use (4 atoms): 16 s on 4 vCPUs (AMD EPYC).", "r²SCAN single point, 4 runs (4 atoms): from 4 s (5×5×5 k-mesh, spin-polarised) to 8 s (8×8×8 k-mesh, spin-polarised, light settings) on 4 vCPUs, summing to 23 s.", "r²SCAN relaxation, 2 runs (4 atoms, 4 steps): 8 s (9×9×9 k-mesh) and 13 s (15×15×15 k-mesh) on 4 vCPUs.", "r²SCAN single point with band energies, 3 runs (4 atoms, 9×9×9 k-mesh): from 3 s (bands at 12 k-points) to 7 s (bands at 376 k-points) on 4 vCPUs (AMD EPYC), summing to 16 s.", "r²SCAN single point with density of states (4 atoms, 13×13×13 k-mesh): 6 s on 4 vCPUs (AMD EPYC).", "r²SCAN+SOC single point with density of states (4 atoms, 13×13×13 k-mesh): 7 s on 16 vCPUs (AMD EPYC).", "r²SCAN+SOC single point with band energies (4 atoms, 13×13×13 k-mesh, bands at 7 k-points): 12 s on 4 vCPUs (AMD EPYC).", "Together these used 8.1 vCPU-minutes."]}}